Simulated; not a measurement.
{"formula": "YPt9Al2", "space_group": "P4/mmm", "property": "orbital make-up of the electronic states", "method": {"name": "r²SCAN, with Löwdin's projections of the states", "program": "our DFT code", "known_error": "In our tests on 61 crystals, our DFT code and VASP agreed within 0.05 eV on a centre and 1 point on a share nine times in ten, but another choice of orbitals often changes a share by 10 to 60% of itself, and typically moves a centre by 0.1 eV, or by 0.3 for an early metal's d and 0.7 for a metal's p."}, "notes": ["Our DFT code projects the states on free atoms' orbitals, made orthogonal by Löwdin's method, and our own script averages over energy, so counts and shares are approximate.", "A shell's centre is the mean energy of the middle 80% of its filled states, over all its element's atoms, and its marks are the means around their 10% and 90% points. Its count includes its share of the bonds, so a formally empty shell has one too.", "Energies are from the Fermi level, and states are counted down to −12 eV, or −17 for Y 4d and Al 3p. A shell may have gaps between its marks, so its centre is a mean and needn't be a level. Weight in a distant band can pull a mark far out, and the centre too.", "Densities of states are of both spins, and are converged to about 5%, except beside narrow peaks and in dips. Those at the Fermi level are averaged over about 0.1 eV, so beside a steep edge they take in its tail.", "The rest of the states lies in shells that aren't named, such as most elements' outer s, or in no orbital, as between the atoms. Most metals' empty p shells aren't projected on, so their neighbours' counts and shares take in part of that weight.", "The d shell of Y is wide enough to take in part of the neighbours' states, so its weight in the filled states and at the Fermi level can be too high.", "These states are calculated without spin–orbit coupling, which would split Pt 5d."], "values": {"filled_shells": {"Y 4d": {"electrons_per_atom": 2.2, "centre_eV": -3.38, "lower_mark_eV": -5.9, "upper_mark_eV": -0.7}, "Pt 5d": {"electrons_per_atom": 9.0, "centre_eV": -3.42, "lower_mark_eV": -5.9, "upper_mark_eV": -1.1}, "Al 3p": {"electrons_per_atom": 2.1, "centre_eV": -5.02, "lower_mark_eV": -7.8, "upper_mark_eV": -1.5}}, "states_at_the_fermi_level_per_eV_per_atom": 0.62, "mean_states_per_eV_per_atom_in_ranges_from_the_fermi_level": {"−1.5 to 0 eV": 0.78, "−0.3 to 0 eV": 0.66, "0 to 0.3 eV": 0.49, "0 to 1.5 eV": 0.23}, "shares_at_the_fermi_level_percent": {"Pt 5d": 87, "Y 4d": 2, "Al 3p": 2, "the rest": 9}, "states_at_the_fermi_level_per_eV_per_atom_of_its_element": {"Y 4d": 0.16, "Pt 5d": 0.72, "Al 3p": 0.073}}, "structure": {"cell": {"a": 3.975, "c": 11.813}, "sites": [["Y", "1a", 0, 0, 0], ["Pt", "1c", 0.5, 0.5, 0], ["Pt", "2e", 0, 0.5, 0.5], ["Pt", "2h", 0.5, 0.5, 0.3405], ["Pt", "4i", 0, 0.5, 0.1815], ["Al", "2g", 0, 0, 0.34]], "relaxed_in": "r²SCAN", "starting_structure": "a calculated one from the Alexandria database"}, "ground_state": {"method": "r²SCAN", "program": "our DFT code", "energy_above_hull_meV_per_atom": 23, "magnetic_order": "none"}, "notes_on_the_results": {"notes": ["Within 1.5 eV of the Fermi level the density of states, per eV and atom and averaged over about 0.1 eV, is highest (1.10) at the lower end of that range. Within 1.5 eV of the Fermi level it is lowest (0.078) at +0.95 eV."]}, "run_times": {"this_property": ["Our DFT code, r²SCAN single point with density of states (12 atoms, 243 k-points, 1,734-point k-mesh for the density of states): 20 s on 16 vCPUs (AMD EPYC)."]}}